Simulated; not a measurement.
{"formula": "Ba6P3O", "space_group": "Cmc2_1", "property": "lattice thermal conductivity", "of": {"temperature_K": 600}, "method": {"name": "the phonons' Boltzmann equation with three-phonon, four-phonon and isotope scattering but none by electrons or spins, and wave-like tunnelling between branches, on forces from r²SCAN+rVV10", "program": "The DFT code, phono3py 4.13 and FourPhonon 1.3, with our own scripts for the force constants", "known_error": "In our tests near 300 K, some in PBEsol, crystals that were too anharmonic for this method or had imaginary modes came out at 0.3 to 4 times the measured value."}, "notes": ["The crystal is taken as perfectly ordered, and any mixing of its elements on one kind of site, as in a solid solution, would usually lower the conductivity, and greatly if their masses differ widely.", "The forces are those of the ferromagnetic state that was calculated, at 0 K. Heat that the spins carry is left out, and so is their scattering of phonons. That scattering would lower the lattice's part, above all where the spins are disordered. In r²SCAN+rVV10 the crystal has no gap, or one of under 0.1 eV. Heat that electrons carry, which is most of a good metal's, is left out, and so is their scattering of phonons. In our test, InAs, InSb and black phosphorus, whose calculated gaps are under 0.1 eV, came within 13% of their measured conductivities. Cu, TiC and θ-TaN came within 15% of the lattice's part in published calculations that have that scattering, but W was 4 times as high. Al was about 2 to 3.5 times as high as published even without it. TiN, HfN, TaC and NbC, which were checked for their high values, were 4 to 9 times as high as published lattice parts.", "An element's sites are numbered in the order in which the structure lists them.", "The supercells' electrons are smeared by 0.2 eV, which weakens any anomaly that comes from the Fermi surface.", "Wavevectors q are in the reciprocal axes of the conventional cell. After ≡ comes the shortest equivalent one.", "The remaining notes are on the crystal's structure and ground state.", "r²SCAN+rVV10 can give a metal moments that are too large, or that the real one lacks, and can choose the wrong order."], "caution": "Some of these results are doubtful; see the notes after them.", "values": {"conductivity_W_per_m_K": null}, "structure": {"cell": {"a": 12.426, "b": 15.492, "c": 7.507}, "sites": [["Ba", "4a", 0, 0.0365, 0], ["Ba", "4a", 0, 0.212, 0.4844], ["Ba", "8b", 0.1515, 0.2607, 0.9964], ["Ba", "8b", 0.1534, 0.4837, 0.4661], ["P", "4a", 0, 0.3796, 0.7447], ["P", "8b", 0.1817, 0.1051, 0.6967], ["O", "4a", 0, 0.1787, 0.1475]], "relaxed_in": "r²SCAN+rVV10", "starting_structure": "a calculated one from the Alexandria database"}, "ground_state": {"method": "r²SCAN+rVV10", "program": "dft", "energy_above_hull_meV_per_atom": 58, "magnetic_order": "ferromagnetic", "kind_of_order_is_decided_in_this_method": false}, "notes_on_the_results": {"notes": ["The conductivity isn't settled, since in displacements as large as thermal motion's at 600 K the cubic forces are 32.6% of the harmonic ones, and we trust force constants of the lattice at rest only up to 30%. Its phonons' widths are on average 6.9% of their frequencies. The fitted force constants give no imaginary phonon.", "The solution itself came to 0.63 W/(m K), as a mean over directions. That and the figures below may be far off, and count as no values. In our tests, crystals that were too anharmonic mostly came out at 0.4 to 0.9 times their measured conductivities, but CuI at 4 times. The force constants were fitted to the forces in 70 randomly displaced supercells, without the long-range forces of Born charges, which need a gap.", "By direction, the solution came to 0.58 W/(m K) along a, 0.54 along b and 0.77 along c.", "The heat capacity is 1.13 MJ/(m³ K). In displacements as large as classical thermal motion's, the cubic forces are 33% of the harmonic ones. The strongest bonds set that figure, which says little of a loosely held atom. Over all the modes, most of which carry little heat, the phonons' widths are on average 6.9% of their frequencies. Four-phonon collisions make 12% of the scattering of those that carry the heat.", "Half of the heat is carried by phonons below 26 cm⁻¹, and nine tenths below 69, in a spectrum that reaches 321 and whose widest gap runs from 284 to 317. Half is carried by free paths of over 13 nm, in modes that hold 0.77% of the heat capacity. Half is carried by phonons that are faster than 1.5 km/s, and half by those that live longer than 6.6 ps. These medians follow whichever modes still carry the heat, so more scattering can raise them.", "By frequency, 34% of the heat is carried below 20 cm⁻¹, and from there, in steps of 10 cm⁻¹, the shares are 26, 16, 7, 5, 3, 3 and 2%, with 4% above 90. By branch, counted from the lowest at each wavevector, the first 6 carry 18, 29, 23, 6, 3 and 1%, and the other 54 together 19%.", "These are the 8 modes with the largest shares of the heat on this mesh of 270 wavevectors, each with its number of equivalent wavevectors, its frequency, speed and lifetime, and their joint share: branch 3 at q = (0, 0, 1/9), ×2, 19 cm⁻¹, 3.7 km/s, 27 ps, 5.0%; branch 2 at q = (0, 1/3, 1/9), ×4, 17 cm⁻¹, 2.1 km/s, 25 ps, 3.7%; branch 3 at q = (1/5, 0, 1/9), ×4, 24 cm⁻¹, 3.1 km/s, 11 ps, 2.8%; branch 3 at q = (1/5, 0, 0), ×2, 18 cm⁻¹, 3.2 km/s, 17 ps, 2.7%; branch 2 at q = (1/5, 0, 1/9), ×4, 14 cm⁻¹, 1.9 km/s, 28 ps, 2.6%; branch 2 at q = (1/5, 1/3, 1/9), ×8, 19 cm⁻¹, 1.8 km/s, 15 ps, 2.6%; branch 3 at q = (0, 1/3, 0), ×2, 24 cm⁻¹, 3.1 km/s, 10 ps, 2.2%; branch 1 at q = (1/5, 1/3, 1/9), ×8, 17 cm⁻¹, 1.7 km/s, 13 ps, 2.1%. The modes nearest Γ also stand for the longer waves that the mesh misses, so their shares, and those of the lowest frequencies, depend on the mesh.", "It would be 11% higher without four-phonon scattering, the same with one isotope of each element, and 1% lower by relaxation times, which treat every collision as resisting the flow. Tunnelling between modes gives 27% of it, or 0.17 W/(m K), which is left out of the shares of the heat above. Our own correction for the longest sound waves, which phono3py's mesh samples poorly, gives 11% of the conductivity. In grains of 100 nm, whose walls scatter every phonon, it is 0.55 W/(m K), or 87% as much. That includes 0.17 W/(m K) of tunnelling, which was calculated again with the walls' scattering added to the modes' widths. Of the heat in those grains, tunnelling aside, half is carried below 28 cm⁻¹ and nine tenths below 72, and the lowest three branches carry 65%. With tunnelling, the conductivity within such a grain is 0.51 W/(m K) along a, 0.48 along b and 0.65 along c. Tunnelling isn't calculated again for the mean values without four-phonon scattering and with one isotope of each element, but is held at 0.17 W/(m K).", "By the fitted force constants, the lowest optical mode at Γ is 37 cm⁻¹, with 85% of its kinetic energy on Ba (62% on Ba3 and 19% on Ba4) and 12% on P; and the lowest mode of the waves that double the cell, at the zone-boundary point q = (1, 0, 0) ≡ (0, 1, 0), is 22 cm⁻¹, moving the atoms mostly along a, with 86% of its kinetic energy on Ba (43% on Ba4 and 23% on Ba3) and 14% on P. Under 40 cm⁻¹ the fit can be off by tens of cm⁻¹, and can hide a weak instability. A mode can be low because its atoms are heavy, so these shares needn't show which atom is held most loosely.", "At 600 K its phonons are strongly damped. Heat then also shifts their frequencies, which is left out, and can change the value by a third or more.", "A separate calculation of its harmonic spectrum, by frozen waves, found no imaginary mode at its own wavevectors.", "The remaining notes are on the crystal's structure and ground state.", "The magnetic order is undecided, since a rougher run with opposed spins, which are slight within the atomic spheres, ended near or below parallel spins and wasn't followed up."]}, "run_times": {"this_property": ["Drawing of randomly displaced supercells: 2 s on 4 vCPUs (AMD EPYC).", "r²SCAN+rVV10 single point, 74 runs (spin-polarised): from 52 s (60 atoms, 2×2×2 k-mesh) to 6.5 min (100 atoms, 12 k-points) on 16 vCPUs, summing to 3.2 h.", "phono3py and FourPhonon, phonon Boltzmann transport with three-phonon scattering and randomly sampled four-phonon processes, after a fit of force constants to given forces (20 atoms, 270 three-phonon q-points): 11 min on 16 vCPUs (AMD EPYC).", "Together these used 55 vCPU-hours."]}}